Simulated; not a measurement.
{"formula": "EuB6", "space_group": "Pm-3m", "property": "relaxed structure and formation energy", "method": {"name": "r²SCAN", "program": "dft", "known_error": "On alloys and other crystals with few anions or none in our tests, it missed measured formation enthalpies by 0.05 eV per atom and volumes by 1.5% on average. Its competing phases and elements may have used one too. Put on one zero, their energies agreed within 0.13 meV per atom in nine of ten, but about one magnetic run in fifty ended in another state."}, "notes": ["A learned potential took the relaxation's first steps, and DFT finished it. No distortion of lower symmetry was looked for, except any that an order of spins or orbitals brings, so the crystal may be unstable against one.", "The hull is built from a list of measured and predicted phases of these elements, in the same method. Most of those were relaxed by a learned potential and then loosely by DFT, which in a few left the potential's cell as it was.", "Our list of phases has no other structure of this formula, so none was compared.", "r²SCAN puts Eu's filled 4f levels too high, which narrows the gap of a compound of divalent Eu or closes it, and its volume can be 5% too small. It also binds trivalent Eu too weakly, by about 0.6 eV for each Eu atom beyond its usual error, in our test against measurement.", "r²SCAN can choose the wrong magnetic order in a metal."], "caution": "Some of these results are doubtful; see the notes after them.", "structure": {"cell": {"a": 4.153}, "sites": [["Eu", "1a", 0, 0, 0], ["B", "6f", 0.2016, 0.5, 0.5]], "relaxed_in": "r²SCAN", "before_relaxation": {"source": "a measured one from the Crystallography Open Database", "space_group": "Pm-3m", "cell": {"a": 4.19}, "sites": [["Eu", "1a", 0, 0, 0], ["B", "6f", 0.2043, 0.5, 0.5]]}}, "values": {"formation_energy_eV_per_atom": -0.551, "energy_above_hull_meV_per_atom": 0, "cohesive_energy_eV_per_atom": 6.17, "band_gap_eV": 0.0, "states_at_fermi_level_per_eV_per_atom": 0.27, "unenhanced_sommerfeld_coefficient_mJ_per_K2_per_mol_of_atoms": 0.64, "density_g_per_cm3": 5.03, "volume_Å3_per_atom": 10.23, "magnetic_order": "antiferromagnetic", "kind_of_order_is_decided_in_this_method": false, "net_moment_μB_per_formula_unit": 0.0, "dimensions_of_bonding": 3, "is_polar": false, "nearest_neighbours_Å": {"B–B": 1.67, "Eu–B": 3.05}, "neighbours": {"Eu": "24 B at 3.05 Å", "B": "5 B (1 at 1.67 and 4 at 1.75 Å) and 4 Eu at 3.05 Å"}, "lowest_mixture_of_other_formulas": [{"formula": "EuB4", "space_group": "P4/mbm", "share_of_atoms": 0.714, "formation_energy_eV_per_atom": -0.528, "structure_is_by_analogy": true}, {"formula": "B", "share_of_atoms": 0.286}], "energy_above_that_mixture_meV_per_atom": -173}, "measured": ["Measured at an unlisted temperature: a = 4.190 Å (Tarascon et al., Solid State Communications, 1981; COD 1008905). The relaxed volume is 2.6% smaller. In the measured cell, the relaxed fractional coordinates put every atom within 0.02 Å of its measured place.", "The measured magnetic order is ferromagnetic, at low temperature (quoted by Kim et al., arXiv:cond-mat/0703266, 2007).", "The measured net moment is 7 μB per formula unit (quoted by Martinho et al., arXiv:cond-mat/0503294, 2005).", "The measured Curie temperature is 15.3 K, the upper of two ferromagnetic transitions (quoted by Martinho et al., arXiv:cond-mat/0503294, 2005).", "The measured hardness is 26.1 GPa, a Vickers hardness, under 0.98 N (quoted by Akopov, thesis, 2018).", "A real order can be non-collinear, or repeat over a longer distance than any of the few arrangements that are calculated.", "A measured moment includes the orbital part, which a calculation without spin–orbit coupling leaves out.", "Measured: density 4.99 g/cm³ (theoretical density).", "Measured: density 4.91 g/cm³ (cubic, 298 K).", "Measured: saturation moment per atom 1 μB (cubic hexaboride).", "Measured: volume 10.51 Å³/atom (diffraction)."], "notes_on_the_results": {"notes": ["The states at the Fermi level are averaged over about 0.1 eV. Its bands overlap so little that this average may be what gives it most of them, so they and the Sommerfeld coefficient are only rough.", "The formation energy is relative to distorted bcc Eu (antiferromagnetic in r²SCAN) and α-rhombohedral B.", "The relaxed crystal is itself among the listed phases, one from the Materials Project, and the Materials Project or the COD lists a sample in its space group.", "The magnetic order is undecided, since the lowest states are too close to rank with confidence.", "It has no gap, as the valence and conduction bands overlap, by at least 0.12 eV."]}, "run_times": {"relaxation_and_ground_state": ["r²SCAN single point, 7 runs (spin-polarised): from 6 s (7 atoms, 128 k-points) to 9 s (14 atoms, 7×7×7 k-mesh, light settings) on 4 vCPUs (AMD EPYC), summing to 52 s.", "r²SCAN single point, 5 runs (spin-polarised): from 6 s (14 atoms, 432 k-points, light settings) to 16 s (28 atoms, 432 k-points) on 16 vCPUs (AMD EPYC), summing to 49 s.", "r²SCAN relaxation (7 atoms, 9×9×9 k-mesh, spin-polarised, 6 steps): 11 s on 4 vCPUs (AMD EPYC).", "r²SCAN single point with band energies, 4 runs (28 atoms, 432 k-points, spin-polarised): from 18 s (bands at 10 k-points) to 41 s (bands at 257 k-points) on 16 vCPUs (AMD EPYC), summing to 1.9 min.", "Together these used 48 vCPU-minutes."]}}